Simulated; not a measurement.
{"formula": "C4H6DyFO6", "space_group": "C2/m", "property": "band gap", "method": {"name": "HSE06, without phonons or spin–orbit coupling", "program": "our DFT code"}, "notes": ["HSE06's band edges were sought on its k-mesh, at points where the ground state's bands lie at or near their edges, and where its own levels pointed to a narrower gap. So a place that symmetry doesn't fix is usually taken from those bands, and is only rough.", "Real 4f levels can lie within the gap, and absorb light below it.", "Coordinates of k are in the reciprocal axes of the conventional cell.", "The remaining notes are on the crystal's structure and ground state.", "Dy is calculated as trivalent, with its 4f electrons held in the core, so their moment and levels are left out. Its PAW file is pslibrary's, regenerated with an added f projector that was set by agreement with VASP."], "structure": {"cell": {"a": 9.018, "b": 9.714, "c": 8.809, "beta": 119.22}, "sites": [["Dy", "4i", 0.1003, 0, 0.2358], ["H", "8j", 0.0504, 0.3906, 0.242], ["H", "8j", 0.1223, 0.3359, 0.9596], ["H", "8j", 0.1698, 0.078, 0.5835], ["C", "8j", 0.0872, 0.3752, 0.8301], ["C", "8j", 0.1324, 0.2707, 0.7319], ["O", "4i", 0.2067, 0, 0.5399], ["O", "4i", 0.3257, 0, 0.1594], ["O", "8j", 0.079, 0.1492, 0.7211], ["O", "8j", 0.2206, 0.3088, 0.6652], ["F", "4g", 0, 0.1312, 0]], "relaxed_in": "r²SCAN+rVV10", "starting_structure": "a measured one from the Crystallography Open Database"}, "values": {"band_gap_eV": 6.6, "gap_type": "indirect", "valence_top_at": "near k = (0, 0.32, 0)", "conduction_bottom_at": "zone-boundary point k = (1, 0, −0.5)", "least_direct_gap_eV": 6.72, "least_direct_gap_at": "zone-boundary point k = (1, 0, −0.5)"}, "ground_state": {"method": "r²SCAN+rVV10", "program": "our DFT code", "energy_above_hull_meV_per_atom": 127, "band_gap_eV": 5.27, "magnetic_order_without_4f_moments": "none"}, "notes_on_the_results": {"notes": ["The remaining notes are on the crystal's structure and ground state.", "Its volume ends 6% smaller than in the measured structure from which it began. The calculation leaves out thermal and zero-point expansion."], "on_the_method": {"known_error": "In our tests on 19 crystals other than halides to which it gave over 6 eV, HSE06 missed the measured gap, mostly an edge of absorption, by 0.65 eV on average, and was usually too narrow."}}, "run_times": {"this_property": ["Our DFT code, HSE06 single point with band energies (36 atoms, 18 k-points, bands at 5 k-points): 1.8 min on 16 vCPUs (AMD EPYC)."]}}